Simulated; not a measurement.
{"formula": "BaSn2P2", "space_group": "R-3m", "property": "optical response and colour of a metal", "method": {"name": "r²SCAN+rVV10", "program": "dft", "known_error": "In our tests on 21 metals, its reflectance near 633 nm missed the measured one by 4 percentage points in the median, but by 19 to 28 in copper, TiN and AuAl₂, and in an earlier test by 38 in VN."}, "notes": ["The spectrum is that of independent particles, without local fields or spin–orbit coupling. The free electrons' damping isn't calculated, but taken as 0.1 eV. The transitions between bands are smeared by 0.1 eV, and their lifetimes, which would smooth peaks and dips, are left out.", "A reflectance is a flat surface's at normal incidence, and the colour is that of its mirror reflection in daylight. They and ε are means over polarisations. The film is free-standing and has that mean ε, and the sunlight is AM1.5G. The sphere is far smaller than the wavelength, and a value for a range is a mean over photon energy.", "Local fields would change ε most for light polarised perpendicular to its layers."], "caution": "Some of these results are doubtful; see the notes after them.", "values": {"unscreened_plasma_energy_of_free_electrons_eV": null, "polarisation_of_plasmon_and_onset": "none, as they are those of the mean ε", "lowest_plasmon_eV": null, "interband_onset_eV": 0.32, "reflectance_percent": {"450 nm": 48, "550 nm": 48, "633 nm": 46, "650 nm": 46}, "permittivity_at_633_nm": {"ε1": 18, "ε2": 15}, "interband_ε2": {"0.5 eV": 1.5, "0.75 eV": 3.1, "1 eV": 5.6, "1.25 eV": 9.4, "1.5 eV": 14, "2 eV": 15, "3 eV": 24, "5 eV": 7.0}, "colour_CIELAB": {"L*": 75, "a*": -2, "b*": -1, "C*": 2}, "sunlight_absorbed_by_an_opaque_piece_percent": 54, "daylight_through_a_10_nm_film_percent": 22, "width_of_hyperbolic_range_eV": 0.0, "absorption_of_a_small_sphere_in_water_um2_per_um3": {"400 to 700 nm": 7.1, "700 to 1350 nm": 1.9}, "mean_interband_ε2_from_800_to_2500_nm": 6.8}, "structure": {"cell": {"a": 4.172, "c": 27.227}, "sites": [["Ba", "3a", 0, 0, 0], ["Sn", "6c", 0, 0, 0.209], ["P", "6c", 0, 0, 0.4107]], "relaxed_in": "r²SCAN+rVV10", "starting_structure": "a calculated one from the Alexandria database"}, "ground_state": {"method": "r²SCAN+rVV10", "program": "dft", "energy_above_hull_meV_per_atom": 6, "magnetic_order": "none"}, "notes_on_the_results": {"notes": ["In this method it is a semimetal, whose few free carriers depend on how the Fermi level is smeared. Their plasma energy comes out under 0.1 eV, which is too rough to count as a value, and the plasmon gets none either.", "Up to 8 eV, the mean ε₂ of the transitions between bands has a local peak of 26 at 3.2 eV. It first reaches 1 at 0.32 eV.", "The absorption of a small sphere of it in water has no strong, clear peak between 0.5 and 5 eV, but rises to 57 μm² per μm³ by 5 eV. The sphere's plasmon needs ε₁ near −3.5 and a small ε₂.", "From 3.27 eV to 4.16 eV, ε₁ is negative for one polarisation and positive for another. But to count as hyperbolic it has to be larger in size than ε₂ in both, and no such range is 0.05 eV wide. Within that stretch it comes nearest at 3.82 eV, where ε is −5.2 + 20i across c and 5.3 + 21i along c.", "The remaining notes are on the crystal's structure and ground state.", "An estimate puts this formula's other structure higher. It rests on a stored DFT result in the DFT code's r²SCAN, shifted by a fit to the scale of the DFT code's r²SCAN+rVV10. Only the shift depends on a structure that a learned potential relaxed.", "The ground state's bands, in r²SCAN+rVV10, touch or overlap only slightly, and that functional can close a real gap."]}, "run_times": {"this_property": ["r²SCAN+rVV10 single point with independent-particle optics (5 atoms, 512 k-points, 43 empty bands, k·p interpolation between the k-points): 2.8 min on 4 vCPUs (AMD EPYC)."]}}